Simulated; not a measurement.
{"formula": "PbPtO4", "space_group": "C2/m", "property": "refractive index and optical absorption", "method": {"name": "r²SCAN+rVV10 by independent particles, moved to HSE06's gap, without excitons, local fields, phonons or spin–orbit coupling", "program": "dft", "known_error": "In our tests on 54 crystals with direct gaps over 1.2 eV, it missed the refractive index measured below the gap by 3% on average, while Abbe numbers were about a quarter too high, and absorption near the edge was often only half the measured."}, "notes": ["Local fields would lower the index and the absorption most for light polarised perpendicular to its layers. In our tests on four layered semiconductors, that index less the one within the layers was 0.2 to 0.6 too high, so a large birefringence may be half the real one, and a small one many times too small or of the wrong sign. If p, d or f levels of Pb and Pt form a band edge, spin–orbit coupling mixes them, which can brighten a weak or forbidden transition, though not one that parity forbids, and can shrink the spread between polarisations.", "The onsets share the error of HSE06's gap. We have no test on such crystals, and in our tests on nine compounds of Pd, Pt or Ir without moments, none an oxide, fluoride or chloride, HSE06 missed the measured gap by 0.3 eV on average, either way.", "Coordinates of k are in the reciprocal axes of the conventional cell.", "The remaining notes are on the crystal's structure and ground state.", "In our tests on compounds of Rh, Ir, Pd, Pt or Au with oxygen or a halogen, the gap in r²SCAN+rVV10 was typically 30 to 50% narrower than HSE06's, which may itself be too wide."], "values": {"refractive_index_at_long_wavelengths": 2.73, "electronic_permittivity": 7.56, "refractive_index_at_589_nm": 3.0, "refractive_index_at_589_nm_by_polarisation": {"perpendicular to the bc plane": 2.44, "along b": 3.14, "along c": 3.43}, "birefringence_at_long_wavelengths": 0.736, "birefringence_at_589_nm": 0.981, "abbe_number": null, "onset_of_direct_absorption_at_1_per_μm_eV": 2.58, "onset_above_band_gap_eV": 0.31, "onset_of_direct_absorption_at_10_per_μm_eV": 3.06, "direct_absorption_at_589_nm_per_μm": 0, "efficiency_of_an_ideal_solar_cell_0.5_μm_thick_by_direct_absorption_percent": 9.4}, "structure": {"cell": {"a": 8.319, "b": 3.245, "c": 5.708, "beta": 104.84}, "sites": [["Pb", "2a", 0, 0, 0], ["Pt", "2d", 0, 0.5, 0.5], ["O", "4i", 0.1154, 0, 0.4032], ["O", "4i", 0.3745, 0, 0.1524]], "relaxed_in": "r²SCAN+rVV10", "starting_structure": "a calculated one from the Alexandria database"}, "ground_state": {"method": "r²SCAN+rVV10", "program": "dft", "energy_above_hull_meV_per_atom": 100, "magnetic_order": "none"}, "notes_on_the_results": {"notes": ["Every transition is moved up by 0.89 eV, which makes the least direct gap 2.53 eV, as in HSE06. The band gap in HSE06 is 2.27 eV, and without phonons nothing is absorbed between the two.", "The transition across r²SCAN+rVV10's least direct gap, at a point near k = (0, 0.07, 0), is weak: its Kane energy 2|p|²/m is 0.20 eV, as a mean over polarisations. The first transition at that point whose mean Kane energy is 1 eV or more lies 1.80 eV higher.", "Some polarisation reaches 1 per μm at 2.53 eV, and at 2.77 eV all of them do, a spread of 0.24 eV. The first polarisation lies along b and the last nearly perpendicular to the bc plane, 90° apart.", "Up to 10 eV, the mean ε₂, smoothed by 0.1 eV, has peaks of 11 at 3.6 eV, 11 at 4.7 eV and 4.4 at 8.3 eV.", "The mean index rises by 0.3530 from 656 to 486 nm, for an Abbe number of 5.7, which doesn't count, since the crystal absorbs at or near those wavelengths.", "The mean indices, the absorption, its onsets and the efficiency are from n and k averaged over the three principal polarisations, whose permittivities are the eigenvalues of the complex tensor. The electronic permittivity is the mean of those eigenvalues in the static limit, and so needn't be the mean index squared.", "Sunlight (AM1.5G) offers 9.5 mA/cm² above the band gap of 2.27 eV, of which a film 500 nm thick on a mirror, with no reflection at its front, absorbs 5.3 by direct transitions. With only the radiative loss of a perfect absorber with that gap, a film's efficiency would be 9.4%.", "Spin–orbit coupling, which is left out, narrows the band gap by 0.14 eV, but hardly changes the least direct one."]}, "run_times": {"this_property": ["HSE06 single point with band energies (6 atoms, 225 k-points, bands at 8 k-points): 11 s on 16 vCPUs (Intel Xeon).", "r²SCAN+rVV10 single point with independent-particle optics (6 atoms, 240 k-points, 51 bands, k·p interpolation between the k-points): 36 s on 4 vCPUs (Intel Xeon).", "r²SCAN+rVV10 single point with independent-particle optics (6 atoms, 240 k-points, 1 k-point for the optics, 15 empty bands): 20 s on 4 vCPUs (Intel Xeon).", "Together these used 6.7 vCPU-minutes."]}}